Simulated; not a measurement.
{"formula": "CuInSiS4", "space_group": "I-4", "property": "point defect", "of": {"defect": "Mg on In's site"}, "method": {"name": "HSE06 supercell at one k-point, with the atoms held where r²SCAN left them after a search in PBEsol, and corrected for its size", "program": "VASP 6.6.1, with our DFT code for the band gap and the permittivities, and pydefect 0.10.1 for the correction", "known_error": "Only two deep acceptors' levels were checked, which were 0.06 and 0.13 eV deeper than measured; it binds localised holes less deeply than our study in r²SCAN, by up to 2 eV in the widest gaps."}, "notes": ["Charges from +1 to −1 were calculated, in a supercell of 56 atoms whose images lie 11.2 Å apart. There, at one mean-value k-point, away from Γ, VASP relaxed eight defect structures with PBEsol, and then, with r²SCAN, the best at each charge that the defect held. A relaxation stops, often at its first step in the second functional, once it is predicted to gain under 4 meV more in the first or 8 meV in the second, and that gain is counted. One that runs out of steps may have up to 50 meV left. The size correction (after Kumagai and Oba) uses a static permittivity of 8.7 to 9.6 by axis.", "Only the nearest neighbours are listed, so longer bonds may be left out.", "The remaining notes are on the crystal's structure and ground state.", "r²SCAN puts Cu's and Ag's filled d levels too high, so such a compound's gap is typically 0.6 to 1.1 eV too narrow, and can close."], "caution": "Some of these results are doubtful; see the notes after them.", "structure": {"cell": {"a": 5.597, "c": 9.74}, "sites": [["Cu", "2a", 0, 0, 0], ["In", "2b", 0, 0, 0.5], ["Si", "2c", 0, 0.5, 0.25], ["S", "8g", 0.2167, 0.2547, 0.1375]], "relaxed_in": "r²SCAN", "starting_structure": "a calculated one, made by putting other elements into a structure from the Materials Project or the Crystallography Open Database and relaxing it with the learned potential PET-OMat"}, "values": {"host_band_gap_eV": 2.72, "stable_charges": [0, -1], "further_charges_may_be_stable": true, "transition_levels": [{"charges": "0/-1", "above_valence_band_eV": 0.41, "below_conduction_band_eV": 2.3}]}, "ground_state": {"method": "r²SCAN", "program": "our DFT code", "energy_above_hull_meV_per_atom": 0, "magnetic_order": "none"}, "notes_on_the_results": {"notes": ["VASP then ran HSE06 on two of the defect's structures and on the perfect cell, with the atoms held. Those are the states that were stable in r²SCAN or might become so, and the hybrid hasn't tested any other charge. The valence-band top is the perfect cell's highest level, moved by r²SCAN's step from its k-point to the true top, and the gap of 2.7 eV is HSE06's by our DFT code.", "As the Fermi level rises through the gap, the defect's charge goes from 0 to −1. (0/−1) lies 0.41 eV above the valence-band top and 2.30 eV below the conduction-band bottom. No positive state was found to be stable in the gap (but no starting structure put a second hole into the first one's distortion).", "Counting from the valence-band top, the study from r²SCAN's energies, in the same gap, has (0/−1) at 0.52 eV. That study's energy at a charge of 0 isn't plain r²SCAN's, whose self-interaction tends to spread a carrier. The trapped hole's energy is taken from its orbital, as calculated in the same structure without that carrier.", "At a charge of −1, it has 4 S at 2.43 Å, where In had 4 S at 2.49 Å. At a charge of 0, with one unpaired electron and 53% of the atoms' spin on one Cu, it has 4 S at 2.43 to 2.48 Å, where In had 4 S at 2.49 Å.", "With self-interaction taken out, the study in r²SCAN traps a hole 0.52 eV from the valence-band top, at a charge of 0. Methods can differ by half an eV or more on such a carrier, even on one structure.", "HSE06 often makes so wide a gap too narrow, by a few tenths of an eV or, in the widest, by over 2 eV, so levels may lie further from one edge or both than is given, and one just inside the true gap may be missed."]}, "run_times": {"this_property": ["Our DFT code, r²SCAN single point (7 atoms, 4×4×4 k-mesh): 5 s on 4 vCPUs (Intel Xeon 6975P-C).", "Our DFT code, HSE06 single point with band energies (7 atoms, 4×4×4 k-mesh, bands at 1 k-point): 21 s on 16 vCPUs (AMD EPYC).", "Our DFT code, r²SCAN single point with band energies (7 atoms, 128 k-points, bands at 4 k-points): 6 s on 4 vCPUs (Intel Xeon 6975P-C).", "Our DFT code, r²SCAN DFPT Γ-point phonons, permittivity and Born charges with their ground state (7 atoms, 5×5×5 k-mesh, further k-points of its own for the field's response): 25 s on 16 vCPUs (AMD EPYC).", "pydefect, finite-size charge corrections, 12 runs: 2 s each on 4 vCPUs (Intel Xeon), summing to 24 s.", "Its runs, timed or not, include those on the perfect crystal, and the semilocal search for the defect's structures."]}}